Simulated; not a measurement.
{"formula": "LaAgSe2", "space_group": "P2_12_12_1", "property": "band gap under pressure", "method": {"name": "r²SCAN+rVV10, from cells of slightly less and more volume with the shape and atoms relaxed, at 0 K", "program": "dft", "known_error": "In our tests of r²SCAN on nine mostly stiff crystals without moments, the gap's dE/d ln V was on average 1.0 eV from the measured one and its dE/dP 7 meV per GPa, though a soft crystal's error per GPa can be many times that."}, "notes": ["The remaining notes are on the crystal's structure and ground state.", "r²SCAN+rVV10 puts Cu's and Ag's filled d levels too high, so such a compound's gap is typically 0.6 to 1.1 eV too narrow, and can close."], "caution": "Some of these results are doubtful; see the notes after them.", "structure": {"cell": {"a": 4.542, "b": 6.735, "c": 14.241}, "sites": [["Ag", "4a", 0.0404, 0.1848, 0.126], ["La", "4a", 0.2469, 0.8163, 0.8746], ["Se", "4a", 0.2435, 0.4901, 0.0188], ["Se", "4a", 0.2474, 0.8778, 0.2277]], "relaxed_in": "r²SCAN+rVV10", "starting_structure": "a guess, made by putting other elements into another crystal's structure, and relaxing or resizing it with learned potentials"}, "values": {"gap_slope_with_pressure_meV_per_GPa": null, "gap_slope_with_log_volume_eV": null, "least_direct_gap_slope_with_log_volume_eV": null, "hydrostatic_bulk_modulus_GPa": 49.1}, "ground_state": {"method": "r²SCAN+rVV10", "program": "dft", "energy_above_hull_meV_per_atom": 70, "band_gap_eV": 1.96, "magnetic_order": "none"}, "notes_on_the_results": {"notes": ["With 2% less and more volume (steps of 0.02 in ln V), and the shape and atoms relaxed, the pressure changes by +0.99 and −0.97 GPa, which is a bulk modulus of 49.1 GPa. Each 1% of volume changes a by 0.31%, b by 0.54% and c by 0.15%.", "The r²SCAN+rVV10 gap changes by −25 meV when squeezed and by +16 meV when stretched. Those make no single slope. The squeezed side alone gives a dE/d ln V of 1.27 eV and the stretched side 0.80, and neither counts as a result.", "The least direct gap changes by −25 meV when squeezed and by +16 meV when stretched. Those make no single slope. The squeezed side alone gives a dE/d ln V of 1.27 eV and the stretched side 0.80, and neither counts as a result.", "The remaining notes are on the crystal's structure and ground state.", "Another structure of this formula, one built by analogy with a form of LaCuSe₂, in space group P2_1/c, lies 70 meV per atom below the crystal."]}, "run_times": {"this_property": ["r²SCAN+rVV10 relaxation in a fixed cell, 8 runs (16 atoms, 100 k-points): from 29 s (3 steps) to 77 s (4 steps) on 16 vCPUs (Intel Xeon), summing to 7.3 min.", "r²SCAN+rVV10 single point with band energies, 3 runs (16 atoms, 24 k-points, bands at 34 k-points): 15 to 21 s each on 16 vCPUs (Intel Xeon), summing to 57 s.", "Together these used 2.2 vCPU-hours."]}}